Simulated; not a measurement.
{"formula": "CdS", "space_group": "P6_3mc", "property": "point defect", "of": {"defect": "Y on Cd's site", "site": ["Cd", "2a", 0, 0, 0]}, "method": {"name": "r²SCAN+rVV10 supercell at one k-point, searched from several starting structures in PBEsol, corrected for its size, and set against HSE06's band edges", "program": "VASP 6.6.1, with our DFT code for the band edges and the permittivity, and pydefect 0.10.1 for the correction", "known_error": "Twenty donors' levels were 0.15 eV from measured ones on average, but the seven deeper than 0.1 eV were 0.4 off and the worst 1.4; formation energies were 0.5 eV off for Schottky and Frenkel pairs, nearly all in halides, and a like calculation of neutral oxygen vacancies was 0.8 eV off."}, "notes": ["Charges from +1 to −1 were calculated, in a supercell of 56 atoms whose images lie 11.0 Å apart. There, at one mean-value k-point, away from Γ, VASP relaxed eleven defect structures with PBEsol, and then, with r²SCAN+rVV10, the best at each charge that the defect held. A relaxation stops, often at its first step in the second functional, once it is predicted to gain under 4 meV more in the first or 8 meV in the second, and that gain is counted. One that runs out of steps may have up to 50 meV left. The size correction (after Kumagai and Oba) uses a static permittivity of 8.7 to 9.0 by axis. Of two sites it is on the one that is lowest at a charge of +1, by 0.02 eV in PBEsol. Its other charges were started only there, and on another site its levels may differ.", "Only the nearest neighbours are listed, so longer bonds may be left out.", "The remaining notes are on the crystal's structure and ground state.", "A crystal with this formula and space group has been made, but this one began from another, predicted structure, and needn't have the same arrangement of atoms.", "The gap in r²SCAN+rVV10 is typically 20 to 30% too narrow, by our tests."], "caution": "Some of these results are doubtful; see the notes after them.", "structure": {"cell": {"a": 4.141, "c": 13.489}, "sites": [["Cd", "2a", 0, 0, 0], ["Cd", "2b", "1/3", "2/3", 0.2502], ["S", "2a", 0, 0, 0.188], ["S", "2b", "1/3", "2/3", 0.4382]], "relaxed_in": "r²SCAN+rVV10", "starting_structure": "a calculated one from the Alexandria database"}, "values": {"host_band_gap_eV": 2.18, "stable_charges": [1, 0], "transition_levels": [{"charges": "+1/0", "above_valence_band_eV": 2.15, "below_conduction_band_eV": 0.03, "kind": "shallow donor"}], "formation_energy_with_fermi_level_at_valence_band_top_eV": {"+1": -0.83, "0": 1.33}, "formation_energy_with_fermi_level_in_mid_gap_eV": 0.27, "growth_for_these_energies": {"favours_the_defect": "most", "chemical_potentials_from_elements_at_0_K_eV": {"Y": -3.71, "Cd": 0.0}, "in_equilibrium_with": ["elemental Cd", "solid Y₂S₃ from the Materials Project"]}}, "ground_state": {"method": "r²SCAN+rVV10", "program": "our DFT code", "energy_above_hull_meV_per_atom": 0, "magnetic_order": "none"}, "notes_on_the_results": {"notes": ["Aligned by the mean electrostatic potential, HSE06's valence-band top lies 0.37 eV below r²SCAN+rVV10's, and its conduction-band bottom 0.26 eV above r²SCAN+rVV10's, whose gap is 1.55 eV with the supercell's settings. Unless it is said below, a deep level stays put while those edges move, so its depth changes by that edge's shift.", "The level (+1/0) is shallow: no deeper state of its electron was found by a search that began in PBEsol, and a hydrogen-like model with a calculated band mass of 0.16 free-electron masses binds it by roughly 0.029 eV.", "At a charge of +1, it has 4 S at 2.60 Å, where Cd had 4 S at 2.53 Å.", "At a charge of −1 the extra electrons spread widely from each of the search's usual starting structures that settled in PBEsol, whose conduction band lies too low. So four distorted starting structures were relaxed again at a k-point where that band lies 0.94 eV higher. The lowest structure that kept those electrons localised gave no such state back at the usual k-point, with its atoms held. A DX centre isn't ruled out.", "With the Fermi level less than 0.83 eV above the valence-band top its energy is below zero, so it would form until it had pushed the Fermi level back."]}, "run_times": {"this_property": ["Our DFT code, r²SCAN single point, 2 runs (8 atoms): 5 s (72 k-points) and 13 s (243 k-points) on 4 vCPUs (AMD EPYC).", "Our DFT code, r²SCAN single point with band energies, 3 runs (8 atoms): from 8 s (72 k-points, bands at 46 k-points) to 10 s (147 k-points, bands at 4 k-points) on 4 vCPUs (AMD EPYC), summing to 27 s.", "Our DFT code, HSE06 single point (8 atoms, 72 k-points): 27 s on 16 vCPUs (AMD EPYC).", "Our DFT code, r²SCAN DFPT Γ-point phonons, permittivity and Born charges with their ground state (8 atoms, 98 k-points, 300-point k-mesh for the density and further k-points of its own for the field's response): 65 s on 16 vCPUs (AMD EPYC).", "pydefect, finite-size charge corrections, 11 runs: 2 to 3 s each on 4 vCPUs, summing to 28 s.", "Its runs, timed or not, include those on the perfect crystal, and any on an element, but not those behind its hull of competing phases."]}}